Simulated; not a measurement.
{"formula": "Sc2WNi9", "space_group": "P4/mmm", "property": "orbital make-up of the electronic states", "method": {"name": "r²SCAN, with Löwdin's projections of the states", "program": "our DFT code", "known_error": "In our tests on 61 crystals, our DFT code and VASP agreed within 0.05 eV on a centre and 1 point on a share nine times in ten, but another choice of orbitals often changes a share by 10 to 60% of itself, and typically moves a centre by 0.1 eV, or by 0.3 for an early metal's d and 0.7 for a metal's p."}, "notes": ["Our DFT code projects the states on free atoms' orbitals, made orthogonal by Löwdin's method, and our own script averages over energy, so counts and shares are approximate.", "A shell's centre is the mean energy of the middle 80% of its filled states, over all its element's atoms, and its marks are the means around their 10% and 90% points. Its count includes its share of the bonds, so a formally empty shell has one too.", "Energies are from the Fermi level, and states are counted down to −12 eV, or −17 for Sc 3d and W 5d. A shell may have gaps between its marks, so its centre is a mean and needn't be a level. Weight in a distant band can pull a mark far out, and the centre too.", "Densities of states are of both spins, and are converged to about 5%, except beside narrow peaks and in dips. Those at the Fermi level are averaged over about 0.1 eV, so beside a steep edge they take in its tail.", "The rest of the states lies in shells that aren't named, such as most elements' outer s, or in no orbital, as between the atoms. Most metals' empty p shells aren't projected on, so their neighbours' counts and shares take in part of that weight.", "The d shell of Sc is wide enough to take in part of the neighbours' states, so its weight in the filled states and at the Fermi level can be too high.", "These states are calculated without spin–orbit coupling, which would split W 5d."], "values": {"filled_shells": {"Sc 3d": {"electrons_per_atom": 2.1, "centre_eV": -2.94, "lower_mark_eV": -4.7, "upper_mark_eV": -1.2}, "W 5d": {"electrons_per_atom": 5.1, "centre_eV": -4.21, "lower_mark_eV": -5.9, "upper_mark_eV": -1.5}, "Ni 3d": {"electrons_per_atom": 8.9, "centre_eV": -2.39, "lower_mark_eV": -4.1, "upper_mark_eV": -1.1}}, "states_at_the_fermi_level_per_eV_per_atom": 0.33, "mean_states_per_eV_per_atom_in_ranges_from_the_fermi_level": {"−1.5 to 0 eV": 1.02, "−0.3 to 0 eV": 0.14, "0 to 0.3 eV": 0.6, "0 to 1.5 eV": 0.76}, "shares_at_the_fermi_level_percent": {"Ni 3d": 52, "W 5d": 35, "Sc 3d": 2, "the rest": 12}, "states_at_the_fermi_level_per_eV_per_atom_of_its_element": {"Sc 3d": 0.031, "W 5d": 1.36, "Ni 3d": 0.22}}, "structure": {"cell": {"a": 3.641, "c": 10.955}, "sites": [["Sc", "2g", 0, 0, 0.3364], ["W", "1a", 0, 0, 0], ["Ni", "1c", 0.5, 0.5, 0], ["Ni", "2e", 0, 0.5, 0.5], ["Ni", "2h", 0.5, 0.5, 0.3274], ["Ni", "4i", 0, 0.5, 0.1567]], "relaxed_in": "r²SCAN", "starting_structure": "a calculated one from the Alexandria database"}, "ground_state": {"method": "r²SCAN", "program": "our DFT code", "energy_above_hull_meV_per_atom": 21, "magnetic_order": "none"}, "notes_on_the_results": {"notes": ["Within 1.5 eV of the Fermi level the density of states, per eV and atom and averaged over about 0.1 eV, is highest (2.27) at the lower end of that range. Within 1.5 eV of the Fermi level it is lowest (0.11) at −0.20 eV."]}, "run_times": {"this_property": ["Our DFT code, r²SCAN single point with density of states (12 atoms, 400 k-points, 1,944-point k-mesh for the density of states): 27 s on 16 vCPUs (AMD EPYC)."]}}